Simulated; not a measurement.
{"formula": "LiAg2YBr6", "space_group": "R-3", "property": "spin–orbit splittings at the band edges", "method": {"name": "r²SCAN with spin–orbit coupling", "program": "dft", "known_error": "In our tests on 11 semiconductors with no atom heavier than tellurium, r²SCAN's split-off energies were typically 5% under the measured ones (in Carrier and Wei, arXiv:cond-mat/0403409), while its gaps are usually too narrow, and its spin splittings have had only one test against measurement (Sakano et al., arXiv:1205.3005)."}, "notes": ["The bands, and so the gap, were made self-consistent with spin–orbit coupling, with no atom moved.", "The crystal has an inversion, which with time reversal keeps every level twofold, so no band's spins are split.", "Coordinates of k are in the reciprocal axes of the conventional cell.", "The remaining notes are on the crystal's structure and ground state.", "r²SCAN+rVV10 puts Cu's and Ag's filled d levels too high, so such a compound's gap is typically 1 to 2 eV too narrow, and can close."], "values": {"r²SCAN_gap_without_the_coupling_eV": 3.46, "r²SCAN_gap_with_the_coupling_eV": 3.42, "valence_top_at": "near k = (0, 0, 0.75)", "conduction_bottom_at": "Γ", "valence_spin_splitting_meV": 0, "valence_spin_splitting_coefficient_α_eV_Å": 0, "conduction_spin_splitting_meV": 0, "conduction_spin_splitting_coefficient_α_eV_Å": 0}, "structure": {"cell": {"a": 6.979, "c": 19.109}, "sites": [["Li", "3a", 0, 0, 0], ["Ag", "6c", 0, 0, 0.1828], ["Y", "3b", 0, 0, 0.5], ["Br", "18f", 0.002, 0.3532, 0.7478]], "relaxed_in": "r²SCAN+rVV10", "starting_structure": "a calculated one from the Alexandria database"}, "ground_state": {"method": "r²SCAN+rVV10", "program": "dft", "energy_above_hull_meV_per_atom": 18, "magnetic_order": "none"}, "notes_on_the_results": {"notes": ["Without the coupling, neither edge is a threefold level that lies clear of the other bands, so no split-off energy is given.", "The remaining notes are on the crystal's structure and ground state.", "The crystal's relaxation began in space group R3 with 10 atoms in the primitive cell, and ended within 0.03 Å of the higher symmetry of space group R-3."]}, "run_times": {"this_property": ["r²SCAN single point, 2 runs (10 atoms): 8 s (50 k-points) and 27 s (162 k-points) on 4 vCPUs (Intel Xeon).", "r²SCAN single point with band energies, 3 runs (10 atoms, 50 k-points): from 17 s (bands at 33 k-points) to 21 s (bands at 41 k-points) on 4 vCPUs (Intel Xeon), summing to 55 s.", "r²SCAN+SOC single point with band energies (10 atoms, 50 k-points, with a search for the band edges over many further k-points): 8 s on 16 vCPUs (Intel Xeon).", "Together these used 8.1 vCPU-minutes."]}}